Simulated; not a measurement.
{"formula": "MgBeSe2", "space_group": "I-42d", "property": "point defect", "of": {"defect": "Mn on Mg's site"}, "method": {"name": "r²SCAN supercell at one k-point, searched from several starting structures in PBEsol, corrected for its size, and set against HSE06's band edges", "program": "VASP 6.6.1, with our DFT code for the band edges and the permittivity, and pydefect 0.10.1 for the correction", "known_error": "Twenty-nine levels of Ti to Cu, nearly all in tetrahedral semiconductors, were 0.2 eV from measured ones on average, but both in gaps of over 3.5 eV were 0.8 too high; formation energies were 0.5 eV off for Schottky and Frenkel pairs, nearly all in halides, and a like calculation of neutral oxygen vacancies was 0.8 eV off."}, "notes": ["Charges from +3 to −3 were calculated, in a supercell of 48 atoms whose images lie 10.4 Å apart. There, at one mean-value k-point, away from Γ, VASP relaxed 39 defect structures with PBEsol, and then, with r²SCAN, the best at each charge that the defect held. A relaxation stops, often at its first step in the second functional, once it is predicted to gain under 4 meV more in the first or 8 meV in the second, and that gain is counted. One that runs out of steps may have up to 50 meV left. The size correction (after Kumagai and Oba) uses a static permittivity of 7.5 to 7.7 by axis.", "Where Mn has a partly filled d or f shell, its levels are less sure, since r²SCAN misplaces such a shell.", "The remaining notes are on the crystal's structure and ground state.", "The gap in r²SCAN is typically 20 to 30% too narrow, by our tests."], "caution": "Some of these results are doubtful; see the notes after them.", "structure": {"cell": {"a": 5.644, "c": 10.715}, "sites": [["Mg", "4a", 0, 0, 0], ["Be", "4b", 0, 0, 0.5], ["Se", "8d", 0.2962, 0.25, 0.125]], "relaxed_in": "r²SCAN", "starting_structure": "a calculated one from the Alexandria database"}, "values": {"host_band_gap_eV": 3.65, "stable_charges": [1, 0], "transition_levels": [{"charges": "+1/0", "above_valence_band_eV": 0.29, "below_conduction_band_eV": 3.35}], "formation_energy_with_fermi_level_at_valence_band_top_eV": {"+2": 0.3, "+1": -0.28, "0": 0.01, "-1": 4.02}, "formation_energy_with_fermi_level_in_mid_gap_eV": 0.01, "growth_for_these_energies": {"favours_the_defect": "most", "chemical_potentials_from_elements_at_0_K_eV": {"Mn": -0.24, "Mg": -1.31}, "in_equilibrium_with": ["the phases into which the crystal would decompose, in its place", "solid MgSe from the Materials Project", "solid MnSe from the Materials Project"]}, "unpaired_electrons": {"+1": 4, "0": 5}, "capture_of_a_carrier": {"charge_before": 1, "captures": "electron", "zero_phonon_line_eV": 3.35, "relaxation_energy_eV": 0.32, "mean_phonon_energy_meV": 43, "huang_rhys_factor": null, "classical_barrier_to_nonradiative_capture_eV": null, "emission_peak_if_radiative_eV": 3.04, "emission_width_at_300_K_eV": 0.33}}, "ground_state": {"method": "r²SCAN", "program": "our DFT code", "energy_above_hull_meV_per_atom": 44, "magnetic_order": "none"}, "notes_on_the_results": {"notes": ["Aligned by the mean electrostatic potential, HSE06's valence-band top lies 0.34 eV below r²SCAN's, and its conduction-band bottom 0.06 eV above r²SCAN's, whose gap is 3.26 eV with the supercell's settings. Unless it is said below, a deep level stays put while those edges move, so its depth changes by that edge's shift.", "No negative state was found to be stable in the gap (though the crossing (0/−1) lies only 0.36 eV inside the conduction band).", "At a charge of +1, with four unpaired electrons and 92% of the atoms' spin on one Mn, it has 4 Se at 2.51 Å, where Mg had 4 Se at 2.57 Å. At a charge of 0, with five unpaired electrons and 97% of the atoms' spin on one Mn, it has 4 Se at 2.57 Å, where Mg had 4 Se at 2.57 Å.", "These energies put the crystal 44 meV per atom above its competing phases of other formulas, so it is taken as level with them, which narrows the chemical potentials' range or fixes them.", "At a charge of +1 the defect can capture an electron from the conduction-band bottom, which frees 3.35 eV. The atoms then move, by 2.3 amu^½ Å in mass-weighted distance, and give 0.32 eV to phonons, so the emission peaks at 3.04 eV. Of that relaxation, 0.13 eV is the correction for the cell's size, mostly for the ions' polarisation beyond it. The motion and its forces are only those within the cell. By the forces that set off that motion, the phonons' mean energy is 43 meV. That makes the band 0.28 eV wide at half its height in the cold, and 0.33 eV at 300 K. The classical barrier to capture and the Huang–Rhys factor are too sensitive to the small forces that were left on the initial structure to be given. Any error in HSE06's gap passes into these energies. Stiff modes rule the phonons' mean energy, so a Huang–Rhys factor made from it would be a lower bound. This isn't the light of a transition within Mn's own d or f shells, which wasn't calculated. In our tests in GaN, this method's emission peaks were 0.15 to 0.9 eV too low.", "With the Fermi level at the valence-band top, the formation energy is 1.36 eV at a charge of +3, 8.66 eV at −2 and 13.94 eV at −3. By these runs those charges are never stable, and in a larger cell the defect may not keep them.", "Elemental Mn is taken as antiferromagnetic, body-centred cubic δ-Mn. That came out below α-Mn, the real form at room temperature, in the collinear magnetic orders that we calculated. With the Fermi level less than 0.28 eV above the valence-band top its energy is below zero, so it would form until it had pushed the Fermi level back.", "At a charge of +2, where it isn't stable, the last carriers may be the band's own, which only so small a cell holds near the defect. The level (+1/0) lies inside r²SCAN's own valence band, and would leave the gap if it moved with that edge to HSE06's. Only the nearest neighbours are listed, so longer bonds may be left out. HSE06 often makes so wide a gap too narrow, by a few tenths of an eV or, in the widest, by over 2 eV, so levels may lie further from one edge or both than is given, and one just inside the true gap may be missed. The edges' error also passes into the formation energies of charged states, and of those with a shallow or localised carrier."]}, "run_times": {"this_property": ["Our DFT code, r²SCAN single point (8 atoms, 75 k-points): 3 s on 4 vCPUs (Intel Xeon 6975P-C).", "Our DFT code, HSE06 single point with band energies (8 atoms, 32 k-points, bands at 1 k-point): 23 s on 16 vCPUs (AMD EPYC).", "Our DFT code, r²SCAN single point with band energies (8 atoms, 5×5×5 k-mesh, bands at 4 k-points): 10 s on 4 vCPUs (AMD EPYC).", "Our DFT code, r²SCAN DFPT Γ-point phonons, permittivity and Born charges with their ground state (8 atoms, 75 k-points, further k-points of its own for the field's response): 20 s on 16 vCPUs (AMD EPYC).", "pydefect, finite-size charge corrections, 43 runs: 2 to 3 s each on 4 vCPUs (AMD EPYC), summing to 2.0 min.", "Its runs, timed or not, include those on the perfect crystal, and any on an element, but not those behind its hull of competing phases."]}}